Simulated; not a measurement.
{"formula": "VMo", "space_group": "Cmmm", "property": "orbital make-up of the electronic states", "method": {"name": "r²SCAN, with Löwdin's projections of the states", "program": "our DFT code", "known_error": "In our tests on 61 crystals, our DFT code and VASP agreed within 0.05 eV on a centre and 1 point on a share nine times in ten, but another choice of orbitals often changes a share by 10 to 60% of itself, and typically moves a centre by 0.1 eV, or by 0.3 for an early metal's d and 0.7 for a metal's p."}, "notes": ["Our DFT code projects the states on free atoms' orbitals, made orthogonal by Löwdin's method, and our own script averages over energy, so counts and shares are approximate.", "A shell's centre is the mean energy of the middle 80% of its filled states, over all its element's atoms, and its marks are the means around their 10% and 90% points. Its count includes its share of the bonds, so a formally empty shell has one too.", "Energies are from the Fermi level, and states are counted down to −17 eV. A shell may have gaps between its marks, so its centre is a mean and needn't be a level. Weight in a distant band can pull a mark far out, and the centre too.", "Densities of states are of both spins, and are converged to about 5%, except beside narrow peaks and in dips. Those at the Fermi level are averaged over about 0.1 eV, so beside a steep edge they take in its tail.", "The rest of the states lies in shells that aren't named, such as most elements' outer s, or in no orbital, as between the atoms. Most metals' empty p shells aren't projected on, so their neighbours' counts and shares take in part of that weight."], "structure": {"cell": {"a": 3.071, "b": 4.44, "c": 4.224}, "sites": [["V", "2a", 0, 0, 0], ["Mo", "2c", 0.5, 0, 0.5]], "relaxed_in": "r²SCAN", "starting_structure": "a calculated one from the Materials Project"}, "values": {"filled_shells": {"V 3d": {"electrons_per_atom": 3.9, "centre_eV": -1.49, "lower_mark_eV": -3.4, "upper_mark_eV": -0.3}, "Mo 4d": {"electrons_per_atom": 5.3, "centre_eV": -2.39, "lower_mark_eV": -4.0, "upper_mark_eV": -0.8}}, "states_at_the_fermi_level_per_eV_per_atom": 0.82, "mean_states_per_eV_per_atom_in_ranges_from_the_fermi_level": {"−1.5 to 0 eV": 1.35, "−0.3 to 0 eV": 1.24, "0 to 0.3 eV": 0.62, "0 to 1.5 eV": 0.64}, "shares_at_the_fermi_level_percent": {"V 3d": 60, "Mo 4d": 24, "the rest": 16}, "states_at_the_fermi_level_per_eV_per_atom_of_its_element": {"V 3d": 0.99, "Mo 4d": 0.39}}, "ground_state": {"method": "r²SCAN", "program": "our DFT code", "energy_above_hull_meV_per_atom": 27, "magnetic_order": "none"}, "notes_on_the_results": {"notes": ["Within 1.5 eV of the Fermi level the density of states, per eV and atom and averaged over about 0.1 eV, is highest (1.66) at −1.35 eV. It stays above half of that from −2.43 to −0.03 eV, which reaches beyond those 1.5 eV. Within 1.5 eV of the Fermi level it is lowest (0.43) at +0.50 eV.", "The remaining notes are on the crystal's structure and ground state.", "The crystal lies 27 meV per atom above another structure of this formula, one from OQMD in space group Pm-3m."]}, "run_times": {"this_property": ["Our DFT code, r²SCAN single point with density of states (2 atoms, 1,764 k-points, 10,816-point k-mesh for the density of states): 16 s on 4 vCPUs (AMD EPYC)."]}}